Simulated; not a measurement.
{"formula": "Ca2VO3", "space_group": "P-3m1", "property": "band gap", "method": {"name": "HSE06, without phonons or spin–orbit coupling", "program": "dft", "known_error": "In our tests on seven magnetic oxides of Ti or V, HSE06's gap was 0.9 to 2.2 eV wider than the measured one."}, "notes": ["Whether the gap is direct is judged in the zone of the magnetic cell, which is 4 times as large as the crystal's primitive cell and folds its bands.", "Excitations within a partly filled d shell can absorb light far below this gap.", "The remaining notes are on the crystal's structure and ground state.", "r²SCAN+U can choose the wrong magnetic order, or give one to a crystal that really has none."], "caution": "The crystal's structure or ground state is in some doubt; see the notes after the results.", "structure": {"cell": {"a": 3.285, "c": 7.888}, "sites": [["Ca", "2d", "1/3", "2/3", 0.3215], ["V", "1a", 0, 0, 0], ["O", "1b", 0, 0, 0.5], ["O", "2d", "1/3", "2/3", 0.8547]], "relaxed_in": "r²SCAN+U (U = 1 eV on V)", "starting_structure": "a calculated one from the Open Quantum Materials Database"}, "values": {"band_gap_eV": 3.13, "gap_type": "indirect", "least_direct_gap_eV": 3.16, "sizes_of_the_largest_moments_within_atomic_spheres_μB": {"V": 2.24}}, "ground_state": {"method": "r²SCAN+U", "program": "dft", "energy_above_hull_meV_per_atom": 27, "band_gap_eV": 2.32, "magnetic_order": "antiferromagnetic"}, "notes_on_the_results": {"notes": ["The remaining notes are on the crystal's structure and ground state.", "The lowest calculated mixture of competing phases rests on the fitted energy of V, with which that metal's compounds are usually off by 0.1 eV for each of its atoms, and seldom by over 0.3. Alloys and other metal-rich compounds of V are left out in r²SCAN+U, and one of them might lower the mixture.", "A non-collinear magnetic order, of which none was calculated, is likely to be lower.", "In its magnetic order, a distortion shifts atoms by up to 0.03 Å, which is averaged out in the structure that is given."]}, "run_times": {"this_property": ["HSE06 single point with band energies (24 atoms, 36 k-points, bands at 3 k-points, spin-polarised): 47 s on 16 vCPUs (AMD EPYC)."]}}